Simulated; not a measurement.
{"formula": "LaSi", "space_group": "Pnma", "property": "relaxed structure and ground state", "method": {"name": "r²SCAN+D4", "program": "dft", "in_general": "The crystal is relaxed with density functional theory in a plane-wave PAW code, using r²SCAN+D4, with spin. That is r²SCAN, a meta-GGA functional, with the D4 correction for dispersion forces. DFT starts from a learned potential's guess (PET-MAD or PET-OMat) where that lies near the starting structure, and from the starting structure too where the guess goes far. A few collinear magnetic orders are tried wherever a moment survives, and the relaxation keeps the starting symmetry unless such an order lowers it. All this is at 0 K, for perfectly ordered crystals, without zero-point energy, spin–orbit coupling or a Hubbard U. D4 adds an attraction between pairs of atoms, whose strength goes by their elements, their numbers of neighbours and their estimated charges, and a term for triples. For many elements the pairs' strength can change abruptly with the number of neighbours, which put steps of up to 40 meV per atom in the energies of their measured crystals as we scaled the cells. Such steps turned up with Be, Na, Mg, K, Ca, Cr, Mn, Fe, Co, Ni, Rb, Sr, Tc, Ru, Pd, In, Sn, Cs, Ba, Eu, Re, Os, Tl and Pb, though seldom with some of them. Smaller ones, of up to about 7 meV per atom, also turned up with some of the other elements, most often Mo and W."}, "values": {"volume_Å3_per_atom": 25.65, "density_g_per_cm3": 5.4, "formation_energy_eV_per_atom": -0.81, "band_gap_eV": 0.0, "magnetic_order": "ferromagnetic", "net_spin_moment_μB_per_formula_unit": 0.44, "largest_atomic_spin_moment_μB": 0.15}, "structure": {"cell": {"a": 8.44, "b": 4.013, "c": 6.06}, "sites": [["La", "4c", 0.1798, 0.25, 0.1136], ["Si", "4c", 0.0317, 0.25, 0.6139]], "relaxed_in": "r²SCAN+D4", "starting_structure": "a measured one from the Crystallography Open Database", "before_relaxation": {"space_group": "Pnma", "cell": {"a": 8.38, "b": 3.99, "c": 6.02}, "sites": [["La", "4c", 0.1801, 0.25, 0.1136], ["Si", "4c", 0.0303, 0.25, 0.6087]]}}, "measured": ["Measured at an unlisted temperature: a = 8.380 Å, b = 3.990 Å and c = 6.020 Å (Raman and Steinfink, Acta Crystallographica 22, 688, 1967; COD 2310388). The relaxed volume is 2.0% larger. In the measured cell, the relaxed fractional coordinates put every atom within 0.04 Å of its measured place."], "notes_on_the_results": {"notes": ["Relaxed LaSi: space group Pnma, 8 atoms in the primitive cell, 25.65 Å³ per atom, 5.40 g/cm³", "Neighbours: La has 7 Si at 3.15 to 3.28 Å and 8 La (4 at 3.82, 2 at 3.89 and 2 at 4.01 Å). Si has 2 Si at 2.49 Å (107° apart) and 7 La at 3.15 to 3.28 Å.", "Formation energy: −0.810 eV per atom, from double hcp La (space group P6_3/mmc) and Si (space group Fd-3m).", "Magnetism: undecided, since a rougher run with opposed spins, which are slight within the atomic spheres, ended near or below parallel spins and wasn't followed up. The results here are for the lowest of the other states, which is ferromagnetic, with a net moment of 0.44 μB per formula unit (μ₀M = 0.100 T). The moments within atomic spheres, whose radii are about 0.4 of each atom's shortest bond and so grow with it, are La 0.15 μB. DFT often gives a metal weak moments that the real one lacks, so these may not be real.", "This is the lowest state, but for one that is told of below, found from 15 collinear starts. On the structure relaxed from parallel spins, rougher runs with fewer k-points give the states these energies in meV per La: parallel, 0; no moments, +10.5. With each relaxed and with the full k-points, the best other state lies 9.1 meV per La higher. One rougher run, whose opposed spins are slight within the atomic spheres, ended 6.3 meV per La below parallel spins, and isn't counted among the other states. So their lead may be smaller, and none is counted.", "Band gap (r²SCAN+D4): none, so it is a metal. The density of states at the Fermi level, averaged over about 0.1 eV, is 0.73 per eV per atom. Its spin polarisation is 31%, in favour of the minority spin."]}, "run_times": {"this_calculation": ["r²SCAN+D4 single point, 11 runs (8 atoms): from 8 s (144 k-points, light settings) to 50 s (144 k-points, spin-polarised, light settings) on 4 vCPUs (Intel Xeon), summing to 4.8 min.", "r²SCAN+D4 single point, 10 runs (spin-polarised): from 11 s (16 atoms, 90 k-points, light settings) to 90 s (32 atoms, 48 k-points, light settings) on 16 vCPUs (Intel Xeon), summing to 5.2 min.", "r²SCAN+D4 relaxation, 2 runs (8 atoms, 200 k-points, 5 steps): 5 s and 14 s (spin-polarised) on 16 vCPUs (Intel Xeon).", "r²SCAN+D4 single point with band energies (8 atoms, 420 k-points, bands at 197 k-points, spin-polarised): 44 s on 16 vCPUs (Intel Xeon).", "Together these used 2.0 vCPU-hours."]}}